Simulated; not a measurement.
{"series": "Ions by the loss of O from MoOClₙ, in the gas", "what_changes": "the number of Cl ligands, n", "about": "These values are gathered from the members' own records, and the series may have further members that aren't given here. A pair of members is compared in the methods that have both. The methods disagree on it if two put it in opposite orders, each by more than any stated margin, and it's otherwise too close to tell if one is within that margin. Signs are counted likewise. A percentage is null where the mean size is within the margin. Agreement between methods doesn't show that they're right.", "quantities": [{"quantity": "the threshold at 0 K of dissociative attachment, with the electron on what is lost, in eV", "methods_and_checks": ["A threshold is the least energy that an electron has to bring for the parts at rest, with no barrier or resonance calculated, and a negative one means that the step gives out energy. Single points in PySCF, in a triple-zeta basis with diffuse functions (quadruple zeta for CCSD(T)), on ωB97X-D3(BJ) structures, with a shared spin–orbit shift and, unless the value is vertical, zero-point energy. A member may never have been made. Each ion has the lowest form that any start reached. Other isomers weren't searched for, and may lie lower. Thresholds of attachment aren't checked against measurements."], "members": [{"member": "e⁻ + MoO → Mo + O⁻", "ωB97M-V": 3.7, "PBE0-D3(BJ)": 3.68, "r²SCAN-D4": 3.85, "B2GP-PLYP-D3(BJ)": 4.08, "CCSD(T)": 3.94}, {"member": "e⁻ + MoOCl → MoCl + O⁻", "note": "ωB97M-V is 0.39 eV from CCSD(T) for this value, so the main value is unsure.", "ωB97M-V": 4.59, "PBE0-D3(BJ)": 4.59, "r²SCAN-D4": 4.8, "B2GP-PLYP-D3(BJ)": 5.03, "CCSD(T)": 4.97}, {"member": "e⁻ + MoOCl2 → MoCl2 + O⁻", "note": "ωB97M-V is 0.35 eV from CCSD(T) for this value, so the main value is unsure.", "ωB97M-V": 5.05, "PBE0-D3(BJ)": 5.07, "r²SCAN-D4": 5.29, "B2GP-PLYP-D3(BJ)": 5.52, "CCSD(T)": 5.4}, {"member": "e⁻ + MoOCl3 → MoCl3 + O⁻", "note": "ωB97M-V is 0.41 eV from CCSD(T) for this value, so the main value is unsure. CCSD(T) is unsure, since its triples move it by 0.66 eV for this value.", "ωB97M-V": 4.34, "PBE0-D3(BJ)": 4.46, "r²SCAN-D4": 4.81, "B2GP-PLYP-D3(BJ)": 4.97, "CCSD(T)": 4.75}, {"member": "e⁻ + MoOCl4 → MoCl4 + O⁻", "note": "ωB97M-V is 0.57 eV from CCSD(T) for this value, so the main value is unsure. CCSD(T) is unsure, since its triples move it by 0.83 eV for this value.", "ωB97M-V": 2.87, "PBE0-D3(BJ)": 3.08, "r²SCAN-D4": 3.49, "B2GP-PLYP-D3(BJ)": 3.69, "CCSD(T)": 3.44}], "agreement": {"margin": 0.05, "all methods": {"on_each_member's_sign": {"agree": 5, "disagree": 0}, "on_each_pair's_order": {"agree": 9, "disagree": 0, "too_close_to_tell": 1}}, "PBE0-D3(BJ) against ωB97M-V": {"on_each_member's_sign": {"agree": 5, "disagree": 0}, "on_each_pair's_order": {"agree": 10, "disagree": 0}, "mean_difference": 0.066, "mean_absolute_difference_as_percent_of_the_mean_size": 1.8, "mean_absolute_difference_in_changes_between_members_as_percent_of_their_mean_size": 11.0}, "r²SCAN-D4 against ωB97M-V": {"on_each_member's_sign": {"agree": 5, "disagree": 0}, "on_each_pair's_order": {"agree": 9, "disagree": 0, "too_close_to_tell": 1}, "mean_difference": 0.338, "mean_absolute_difference_as_percent_of_the_mean_size": 8.2, "mean_absolute_difference_in_changes_between_members_as_percent_of_their_mean_size": 22.9}, "B2GP-PLYP-D3(BJ) against ωB97M-V": {"on_each_member's_sign": {"agree": 5, "disagree": 0}, "on_each_pair's_order": {"agree": 10, "disagree": 0}, "mean_difference": 0.548, "mean_absolute_difference_as_percent_of_the_mean_size": 13.3, "mean_absolute_difference_in_changes_between_members_as_percent_of_their_mean_size": 20.4}, "CCSD(T) against ωB97M-V": {"on_each_member's_sign": {"agree": 5, "disagree": 0}, "on_each_pair's_order": {"agree": 10, "disagree": 0}, "mean_difference": 0.39, "mean_absolute_difference_as_percent_of_the_mean_size": 9.5, "mean_absolute_difference_in_changes_between_members_as_percent_of_their_mean_size": 13.7}}}, {"quantity": "the threshold at 0 K of dissociative ionisation, in eV", "methods_and_checks": ["A threshold is the least energy that an electron has to bring for the parts at rest, with no barrier or resonance calculated, and a negative one means that the step gives out energy. Single points in PySCF, in a triple-zeta basis with diffuse functions (quadruple zeta for CCSD(T)), on ωB97X-D3(BJ) structures, with a shared spin–orbit shift and, unless the value is vertical, zero-point energy. A member may never have been made. Each ion has the lowest form that any start reached. Other isomers weren't searched for, and may lie lower. The check that follows covers only the members that are marked as within it. On 16 measured thresholds of dissociative ionisation (of halomethanes, three hydrides and three carbonyls), ωB97M-V is off by a mean of 0.25 eV (2.1%), which passes the limit of 3% that was set beforehand, as do its trends."], "members": [{"member": "e⁻ + MoO → Mo⁺ + O + 2 e⁻", "note": "CCSD(T) is unsure, since its triples move it by 0.78 eV for this value.", "ωB97M-V": 12.08, "PBE0-D3(BJ)": 12.24, "r²SCAN-D4": 12.81, "B2GP-PLYP-D3(BJ)": 12.43, "CCSD(T)": 12.42}, {"member": "e⁻ + MoOCl → MoCl⁺ + O + 2 e⁻", "note": "ωB97M-V is 0.46 eV from CCSD(T) for this value, so the main value is unsure. CCSD(T) is unsure, since its triples move it by 0.74 eV for this value.", "ωB97M-V": 14.05, "PBE0-D3(BJ)": 14.1, "r²SCAN-D4": 14.6, "B2GP-PLYP-D3(BJ)": 14.44, "CCSD(T)": 14.5}, {"member": "e⁻ + MoOCl2 → MoCl2⁺ + O + 2 e⁻", "ωB97M-V": 15.21, "PBE0-D3(BJ)": 15.07, "r²SCAN-D4": 15.3, "B2GP-PLYP-D3(BJ)": 15.45, "CCSD(T)": 15.41}, {"member": "e⁻ + MoOCl3 → MoCl3⁺ + O + 2 e⁻", "ωB97M-V": 14.91, "PBE0-D3(BJ)": 14.8, "r²SCAN-D4": 15.07, "B2GP-PLYP-D3(BJ)": 15.2, "CCSD(T)": 15.13}, {"member": "e⁻ + MoOCl4 → MoCl4⁺ + O + 2 e⁻", "ωB97M-V": 13.31, "PBE0-D3(BJ)": 13.25, "r²SCAN-D4": 13.59, "B2GP-PLYP-D3(BJ)": 13.68, "CCSD(T)": 13.63}], "agreement": {"margin": 0.05, "all methods": {"on_each_member's_sign": {"agree": 5, "disagree": 0}, "on_each_pair's_order": {"agree": 10, "disagree": 0}}, "PBE0-D3(BJ) against ωB97M-V": {"on_each_member's_sign": {"agree": 5, "disagree": 0}, "on_each_pair's_order": {"agree": 10, "disagree": 0}, "mean_difference": -0.02, "mean_absolute_difference_as_percent_of_the_mean_size": 0.7, "mean_absolute_difference_in_changes_between_members_as_percent_of_their_mean_size": 9.7}, "r²SCAN-D4 against ωB97M-V": {"on_each_member's_sign": {"agree": 5, "disagree": 0}, "on_each_pair's_order": {"agree": 10, "disagree": 0}, "mean_difference": 0.362, "mean_absolute_difference_as_percent_of_the_mean_size": 2.6, "mean_absolute_difference_in_changes_between_members_as_percent_of_their_mean_size": 21.2}, "B2GP-PLYP-D3(BJ) against ωB97M-V": {"on_each_member's_sign": {"agree": 5, "disagree": 0}, "on_each_pair's_order": {"agree": 10, "disagree": 0}, "mean_difference": 0.328, "mean_absolute_difference_as_percent_of_the_mean_size": 2.4, "mean_absolute_difference_in_changes_between_members_as_percent_of_their_mean_size": 4.8}, "CCSD(T) against ωB97M-V": {"on_each_member's_sign": {"agree": 5, "disagree": 0}, "on_each_pair's_order": {"agree": 10, "disagree": 0}, "mean_difference": 0.306, "mean_absolute_difference_as_percent_of_the_mean_size": 2.2, "mean_absolute_difference_in_changes_between_members_as_percent_of_their_mean_size": 7.9}}}, {"quantity": "the threshold at 0 K of dissociative attachment, with the electron on what remains, in eV", "methods_and_checks": ["A threshold is the least energy that an electron has to bring for the parts at rest, with no barrier or resonance calculated, and a negative one means that the step gives out energy. Single points in PySCF, in a triple-zeta basis with diffuse functions (quadruple zeta for CCSD(T)), on ωB97X-D3(BJ) structures, with a shared spin–orbit shift and, unless the value is vertical, zero-point energy. A member may never have been made. Each ion has the lowest form that any start reached. Other isomers weren't searched for, and may lie lower. Thresholds of attachment aren't checked against measurements."], "members": [{"member": "e⁻ + MoO → Mo⁻ + O", "ωB97M-V": 4.55, "PBE0-D3(BJ)": 4.7, "r²SCAN-D4": 5.01, "B2GP-PLYP-D3(BJ)": 4.89, "CCSD(T)": 4.63}, {"member": "e⁻ + MoOCl → MoCl⁻ + O", "note": "CCSD(T) is unsure, since its triples move it by 0.72 eV for this value. The quintet of MoCl⁻ lies too close to its septet to be sure of its spin.", "ωB97M-V": 4.93, "PBE0-D3(BJ)": 4.82, "r²SCAN-D4": 5.11, "B2GP-PLYP-D3(BJ)": 5.33, "CCSD(T)": 5.13}, {"member": "e⁻ + MoOCl2 → MoCl2⁻ + O", "note": "CCSD(T) is unsure, since its triples move it by 0.82 eV for this value.", "ωB97M-V": 4.17, "PBE0-D3(BJ)": 4.06, "r²SCAN-D4": 4.44, "B2GP-PLYP-D3(BJ)": 4.53, "CCSD(T)": 4.35}, {"member": "e⁻ + MoOCl3 → MoCl3⁻ + O", "note": "ωB97M-V is 0.37 eV from CCSD(T) for this value, so the main value is unsure. CCSD(T) is unsure, since its triples move it by 1.05 eV for this value.", "ωB97M-V": 3.29, "PBE0-D3(BJ)": 3.43, "r²SCAN-D4": 3.99, "B2GP-PLYP-D3(BJ)": 3.95, "CCSD(T)": 3.66}, {"member": "e⁻ + MoOCl4 → MoCl4⁻ + O", "note": "ωB97M-V is 0.59 eV from CCSD(T) for this value, so the main value is unsure. CCSD(T) is unsure, since its triples move it by 1.27 eV for this value.", "ωB97M-V": 1.41, "PBE0-D3(BJ)": 1.75, "r²SCAN-D4": 2.47, "B2GP-PLYP-D3(BJ)": 2.4, "CCSD(T)": 2.0}], "agreement": {"margin": 0.05, "all methods": {"on_each_member's_sign": {"agree": 5, "disagree": 0}, "on_each_pair's_order": {"agree": 10, "disagree": 0}}, "PBE0-D3(BJ) against ωB97M-V": {"on_each_member's_sign": {"agree": 5, "disagree": 0}, "on_each_pair's_order": {"agree": 10, "disagree": 0}, "mean_difference": 0.082, "mean_absolute_difference_as_percent_of_the_mean_size": 4.6, "mean_absolute_difference_in_changes_between_members_as_percent_of_their_mean_size": 14.0}, "r²SCAN-D4 against ωB97M-V": {"on_each_member's_sign": {"agree": 5, "disagree": 0}, "on_each_pair's_order": {"agree": 10, "disagree": 0}, "mean_difference": 0.534, "mean_absolute_difference_as_percent_of_the_mean_size": 14.6, "mean_absolute_difference_in_changes_between_members_as_percent_of_their_mean_size": 26.4}, "B2GP-PLYP-D3(BJ) against ωB97M-V": {"on_each_member's_sign": {"agree": 5, "disagree": 0}, "on_each_pair's_order": {"agree": 10, "disagree": 0}, "mean_difference": 0.55, "mean_absolute_difference_as_percent_of_the_mean_size": 15.0, "mean_absolute_difference_in_changes_between_members_as_percent_of_their_mean_size": 19.3}, "CCSD(T) against ωB97M-V": {"on_each_member's_sign": {"agree": 5, "disagree": 0}, "on_each_pair's_order": {"agree": 10, "disagree": 0}, "mean_difference": 0.284, "mean_absolute_difference_as_percent_of_the_mean_size": 7.7, "mean_absolute_difference_in_changes_between_members_as_percent_of_their_mean_size": 14.6}}}]}